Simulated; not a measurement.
{"formula": "Sr2TaO3N", "space_group": "Cmcm", "property": "Seebeck coefficient against doping and temperature", "of": {"carriers": "holes"}, "method": {"name": "Boltzmann equation at a constant relaxation time, on HSE06's bands with spin–orbit coupling, as our own script fitted them to its levels and r²SCAN's", "program": "The DFT code and BoltzTraP2 26.3.1", "known_error": "In our only tests with gaps over 1 eV in r²SCAN, on three oxides and TiCoSb, whose gaps reach 2.2 eV, it fell short of all 14 measured coefficients, typically by a third."}, "notes": ["BoltzTraP2 interpolated the bands from 396 k-points that symmetry leaves distinct, and misses further points near the edges by about 1 meV.", "Each mass is that of one parabolic band with as many holes and the same conductivity or Seebeck coefficient.", "While one sign of carrier conducts, the coefficient depends on how the relaxation time changes with energy, and not on its length. The second set of values has scattering in proportion to the density of states, which in doped crystals missed measurements by more, nearly always falling short, and sometimes had the wrong sign.", "The highest power factor is sought among the dopings of 10¹⁷ to 10²¹ per cm³ that give the coefficient the carriers' own sign, and leave the Fermi level within 0.5 eV of the gap.", "Doping only moves the Fermi level in the static crystal's bands, which is crude at 10²¹ per cm³. Phonon drag and polarons are left out, and whether the crystal can be so doped or so heated isn't calculated.", "The remaining notes are on the crystal's structure and ground state.", "The gap in r²SCAN is typically 20 to 30% too narrow, by our tests."], "caution": "Some of these results are doubtful; see the notes after them.", "values": {"net_doping_per_cm3": [1e+18, 1e+19, 1e+20, 1e+21], "seebeck_coefficient_microvolt_per_K": {"300 K": [530, 332, 138, 20], "600 K": [592, 394, 197, 41], "900 K": [629, 430, 233, 63]}, "seebeck_coefficient_with_scattering_by_density_of_states_microvolt_per_K": {"300 K": [519, 321, 129, 11], "600 K": [579, 381, 184, 23], "900 K": [613, 414, 216, 38]}, "seebeck_coefficient_by_axis_microvolt_per_K": {"a": {"300 K": [429, 230, 25, 51], "600 K": [482, 283, 79, 112], "900 K": [526, 328, 133, 164]}, "b": {"300 K": [530, 332, 137, 17], "600 K": [590, 392, 195, 33], "900 K": [625, 426, 229, 48]}, "c": {"300 K": [530, 332, 138, 21], "600 K": [592, 394, 197, 44], "900 K": [630, 432, 235, 67]}}, "conductivity_over_relaxation_time_1e18_per_ohm_m_s": {"300 K": [0.054, 0.54, 5.2, 38], "600 K": [0.05, 0.5, 4.9, 38], "900 K": [0.047, 0.47, 4.6, 36]}, "conductivity_over_relaxation_time_by_axis_1e18_per_ohm_m_s": {"a": {"300 K": [5.1e-05, 0.00046, 0.0021, 0.0019], "600 K": [2e-05, 0.00019, 0.0012, 0.0022], "900 K": [1.1e-05, 0.00011, 0.00081, 0.003]}, "b": {"300 K": [0.042, 0.42, 4.0, 28], "600 K": [0.039, 0.39, 3.8, 27], "900 K": [0.036, 0.36, 3.5, 25]}, "c": {"300 K": [0.12, 1.2, 12, 87], "600 K": [0.11, 1.1, 11, 86], "900 K": [0.1, 1.0, 10, 84]}}, "fermi_level_below_the_valence_band_top_eV": {"300 K": [-0.1, -0.04, 0.04, 0.32], "600 K": [-0.25, -0.13, 0.01, 0.32], "900 K": [-0.41, -0.23, -0.04, 0.31]}, "conductivity_mass_in_electron_masses": {"300 K": [0.52, 0.52, 0.54, 0.74], "600 K": [0.56, 0.56, 0.58, 0.75], "900 K": [0.6, 0.6, 0.62, 0.77]}, "seebeck_mass_in_electron_masses": {"300 K": [1.3, 1.3, 1.2, 0.67], "600 K": [1.1, 1.1, 1.0, 0.7], "900 K": [0.95, 0.95, 0.92, 0.71]}, "highest_power_factor_over_relaxation_time_1e10_W_per_m_K2_s": {"300 K": 10, "600 K": 19, "900 K": 28}, "doping_at_that_power_factor_per_cm3": {"300 K": 7e+19, "600 K": 1e+20, "900 K": 2e+20}, "seebeck_coefficient_at_that_power_factor_microvolt_per_K": {"300 K": 169, "600 K": 171, "900 K": 172}, "gap_of_these_bands_eV": 2.0}, "structure": {"cell": {"a": 12.502, "b": 5.778, "c": 5.718}, "sites": [["Sr", "8g", 0.1444, 0.2299, 0.25], ["Ta", "4c", 0, 0.7319, 0.25], ["O", "4a", 0, 0, 0], ["O", "8g", 0.1604, 0.775, 0.25], ["N", "4b", 0, 0.5, 0]], "relaxed_in": "r²SCAN", "starting_structure": "a calculated one from the Open Quantum Materials Database"}, "ground_state": {"method": "r²SCAN", "program": "dft", "energy_above_hull_meV_per_atom": 0, "magnetic_order": "none"}, "notes_on_the_results": {"notes": ["The bands are r²SCAN's, corrected by a fit to HSE06's own levels at 38 k-points. Near the edges the fit misses a point that is left out of it by about 1 meV, on average.", "The bands have a gap of 2.00 eV, against a gap of 1.38 eV in r²SCAN with spin–orbit coupling.", "Within 0.3 eV of their top, the valence bands have maxima at Γ (one valley).", "The values without an axis are for grains of all orientations side by side. It can conduct under 5% as well along a as it does at best, so the coefficient there is of little use."]}, "run_times": {"this_property": ["r²SCAN+SOC single point with band energies, 9 runs (14 atoms, 48 k-points): from 7 s (bands at 8 k-points) to 30 s (bands at 96 k-points) on 16 vCPUs (AMD EPYC), summing to 2.4 min.", "Gaussian-process model of a hybrid's correction to the bands, 3 runs: 1 s each on 4 vCPUs (AMD EPYC), summing to 3 s.", "HSE06+SOC single point with band energies, 2 runs (14 atoms, 3×3×3 k-mesh, light settings): 48 s (bands at 12 k-points) and 51 s (bands at 18 k-points) on 16 vCPUs (AMD EPYC).", "BoltzTraP2, band interpolation and Boltzmann transport (14 atoms, 3 bands, 396 irreducible k-points): 12 s on 4 vCPUs (AMD EPYC).", "BoltzTraP2, band interpolation and search for valleys (14 atoms, 3 bands, 396 irreducible k-points): 10 s on 4 vCPUs (AMD EPYC).", "Together these used 66 vCPU-minutes."]}}